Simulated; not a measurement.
{"series": "The ions of MnX, in the gas", "what_changes": "the ligand X", "about": "These values are gathered from the members' own records, and the series may have further members that aren't given here. A pair of members is compared in the methods that have both. The methods disagree on it if two put it in opposite orders, each by more than any stated margin, and it's otherwise too close to tell if one is within that margin. Signs are counted likewise. A percentage is null where the mean size is within the margin. Agreement between methods doesn't show that they're right.", "quantities": [{"quantity": "the vertical ionisation energy, in eV", "methods_and_checks": ["Single points in PySCF, in a triple-zeta basis with diffuse functions (quadruple zeta for CCSD(T)), on ωB97X-D3(BJ) structures, with a shared spin–orbit shift and, unless the value is vertical, zero-point energy. A member may never have been made. The check that follows covers only the members that are marked as within it. On 24 measured vertical ionisation energies of transition metals' compounds (d⁰ and d¹⁰ halides and oxides, metallocenes and two carbonyls), ωB97M-V is off by a mean of 0.22 eV (2.3%), which passes the limit of 5% that was set beforehand, as do its trends."], "members": [{"member": "MnCp (X = Cp)", "note": "It's within the check.", "ωB97M-V": 6.79, "PBE0-D3(BJ)": 6.9, "r²SCAN-D4": 7.05, "B2GP-PLYP-D3(BJ)": 6.9, "CCSD(T)": 7.03}, {"member": "Mn(MeCp) (X = MeCp, methylcyclopentadienyl)", "note": "It's within the check.", "ωB97M-V": 6.69, "PBE0-D3(BJ)": 6.79, "r²SCAN-D4": 6.94, "B2GP-PLYP-D3(BJ)": 6.81, "CCSD(T)": 6.95}, {"member": "Mn(EtCp) (X = EtCp, ethylcyclopentadienyl)", "note": "It's within the check.", "ωB97M-V": 6.67, "PBE0-D3(BJ)": 6.77, "r²SCAN-D4": 6.91, "B2GP-PLYP-D3(BJ)": 6.78, "CCSD(T)": 6.93}, {"member": "Mn(allyl) (X = allyl, allyl)", "ωB97M-V": 6.81, "PBE0-D3(BJ)": 6.93, "r²SCAN-D4": 7.07, "B2GP-PLYP-D3(BJ)": 6.93, "CCSD(T)": 7.07}, {"member": "MnH (X = H)", "note": "The methods disagree on the spin of MnH: the quintet is lower in ωB97M-V, by up to 0.09 eV. The relaxed MnH is taken as the septet in every method.", "ωB97M-V": 7.06, "PBE0-D3(BJ)": 7.1, "r²SCAN-D4": 7.17, "B2GP-PLYP-D3(BJ)": 7.06, "CCSD(T)": 7.12}, {"member": "MnMe (X = Me)", "note": "It's within the check. The methods disagree on the spin of MnMe: the quintet is lower in ωB97M-V, by up to 0.18 eV. The relaxed MnMe is taken as the septet in every method.", "ωB97M-V": 6.67, "PBE0-D3(BJ)": 6.66, "r²SCAN-D4": 6.7, "B2GP-PLYP-D3(BJ)": 6.67, "CCSD(T)": 6.75}, {"member": "MnF (X = F)", "ωB97M-V": 8.04, "PBE0-D3(BJ)": 8.19, "r²SCAN-D4": 8.28, "B2GP-PLYP-D3(BJ)": 8.1, "CCSD(T)": 8.16}, {"member": "MnCl (X = Cl)", "ωB97M-V": 7.9, "PBE0-D3(BJ)": 8.01, "r²SCAN-D4": 8.1, "B2GP-PLYP-D3(BJ)": 7.96, "CCSD(T)": 8.03}, {"member": "MnBr (X = Br)", "ωB97M-V": 7.8, "PBE0-D3(BJ)": 7.89, "r²SCAN-D4": 7.97, "B2GP-PLYP-D3(BJ)": 7.85, "CCSD(T)": 7.92}, {"member": "MnI (X = I)", "ωB97M-V": 7.57, "PBE0-D3(BJ)": 7.63, "r²SCAN-D4": 7.7, "B2GP-PLYP-D3(BJ)": 7.59, "CCSD(T)": 7.66}, {"member": "Mn(OH) (X = OH, hydroxo)", "ωB97M-V": 7.49, "PBE0-D3(BJ)": 7.62, "r²SCAN-D4": 7.71, "B2GP-PLYP-D3(BJ)": 7.56, "CCSD(T)": 7.65}, {"member": "Mn(O2CH) (X = O2CH, formato)", "ωB97M-V": 7.43, "PBE0-D3(BJ)": 7.56, "r²SCAN-D4": 7.66, "B2GP-PLYP-D3(BJ)": 7.49, "CCSD(T)": 7.57}, {"member": "Mn(OAc) (X = OAc, acetato)", "ωB97M-V": 7.18, "PBE0-D3(BJ)": 7.3, "r²SCAN-D4": 7.38, "B2GP-PLYP-D3(BJ)": 7.24, "CCSD(T)": 7.34}, {"member": "Mn(iPr-amd) (X = iPr-amd, N,N'-diisopropylacetamidinato)", "ωB97M-V": 5.95, "PBE0-D3(BJ)": 6.03, "r²SCAN-D4": 6.11, "B2GP-PLYP-D3(BJ)": 5.99}], "agreement": {"margin": 0.05, "all methods": {"on_each_member's_sign": {"agree": 14, "disagree": 0}, "on_each_pair's_order": {"agree": 83, "disagree": 0, "too_close_to_tell": 8}}, "PBE0-D3(BJ) against ωB97M-V": {"on_each_member's_sign": {"agree": 14, "disagree": 0}, "on_each_pair's_order": {"agree": 86, "disagree": 0, "too_close_to_tell": 5}, "mean_difference": 0.095, "mean_absolute_difference_as_percent_of_the_mean_size": 1.3, "mean_absolute_difference_in_changes_between_members_as_percent_of_their_mean_size": 6.7}, "r²SCAN-D4 against ωB97M-V": {"on_each_member's_sign": {"agree": 14, "disagree": 0}, "on_each_pair's_order": {"agree": 84, "disagree": 0, "too_close_to_tell": 7}, "mean_difference": 0.193, "mean_absolute_difference_as_percent_of_the_mean_size": 2.7, "mean_absolute_difference_in_changes_between_members_as_percent_of_their_mean_size": 10.8}, "B2GP-PLYP-D3(BJ) against ωB97M-V": {"on_each_member's_sign": {"agree": 14, "disagree": 0}, "on_each_pair's_order": {"agree": 86, "disagree": 0, "too_close_to_tell": 5}, "mean_difference": 0.0629, "mean_absolute_difference_as_percent_of_the_mean_size": 0.9, "mean_absolute_difference_in_changes_between_members_as_percent_of_their_mean_size": 6.8}, "CCSD(T) against ωB97M-V": {"on_each_member's_sign": {"agree": 13, "disagree": 0}, "on_each_pair's_order": {"agree": 72, "disagree": 0, "too_close_to_tell": 6}, "mean_difference": 0.16, "mean_absolute_difference_as_percent_of_the_mean_size": 2.2, "mean_absolute_difference_in_changes_between_members_as_percent_of_their_mean_size": 14.2}}}, {"quantity": "the adiabatic ionisation energy, in eV", "methods_and_checks": ["Single points in PySCF, in a triple-zeta basis with diffuse functions (quadruple zeta for CCSD(T)), on ωB97X-D3(BJ) structures, with a shared spin–orbit shift and, unless the value is vertical, zero-point energy. A member may never have been made. Each ion has the lowest form that any start reached. Other isomers weren't searched for, and may lie lower. The check that follows covers only the members that are marked as within it. On 23 measured adiabatic ionisation energies of transition metals' compounds (small oxides, carbonyls, Cp compounds and three monofluorides), ωB97M-V is off by a mean of 0.22 eV (2.9%), which passes the limit of 5% that was set beforehand, as do its trends."], "members": [{"member": "MnCp (X = Cp)", "note": "It's within the check.", "ωB97M-V": 6.61, "PBE0-D3(BJ)": 6.72, "r²SCAN-D4": 6.86, "B2GP-PLYP-D3(BJ)": 6.74, "CCSD(T)": 6.81}, {"member": "Mn(MeCp) (X = MeCp, methylcyclopentadienyl)", "note": "It's within the check.", "ωB97M-V": 6.5, "PBE0-D3(BJ)": 6.6, "r²SCAN-D4": 6.74, "B2GP-PLYP-D3(BJ)": 6.64, "CCSD(T)": 6.72}, {"member": "Mn(EtCp) (X = EtCp, ethylcyclopentadienyl)", "note": "It's within the check.", "ωB97M-V": 6.42, "PBE0-D3(BJ)": 6.53, "r²SCAN-D4": 6.65, "B2GP-PLYP-D3(BJ)": 6.58, "CCSD(T)": 6.65}, {"member": "Mn(allyl) (X = allyl, allyl)", "ωB97M-V": 6.63, "PBE0-D3(BJ)": 6.71, "r²SCAN-D4": 6.79, "B2GP-PLYP-D3(BJ)": 6.72, "CCSD(T)": 6.78}, {"member": "MnH (X = H)", "note": "The methods disagree on the spin of MnH: the quintet is lower in ωB97M-V, by up to 0.09 eV. The relaxed MnH is taken as the septet in every method.", "ωB97M-V": 6.97, "PBE0-D3(BJ)": 7.03, "r²SCAN-D4": 7.08, "B2GP-PLYP-D3(BJ)": 6.99, "CCSD(T)": 7.05}, {"member": "MnMe (X = Me)", "note": "The methods disagree on the spin of MnMe: the quintet is lower in ωB97M-V, by up to 0.18 eV. The relaxed MnMe is taken as the septet in every method.", "ωB97M-V": 6.59, "PBE0-D3(BJ)": 6.56, "r²SCAN-D4": 6.56, "B2GP-PLYP-D3(BJ)": 6.59, "CCSD(T)": 6.66}, {"member": "MnF (X = F)", "ωB97M-V": 7.92, "PBE0-D3(BJ)": 8.06, "r²SCAN-D4": 8.13, "B2GP-PLYP-D3(BJ)": 8.0, "CCSD(T)": 8.05}, {"member": "MnCl (X = Cl)", "ωB97M-V": 7.76, "PBE0-D3(BJ)": 7.86, "r²SCAN-D4": 7.93, "B2GP-PLYP-D3(BJ)": 7.85, "CCSD(T)": 7.89}, {"member": "MnBr (X = Br)", "ωB97M-V": 7.66, "PBE0-D3(BJ)": 7.75, "r²SCAN-D4": 7.81, "B2GP-PLYP-D3(BJ)": 7.74, "CCSD(T)": 7.8}, {"member": "MnI (X = I)", "ωB97M-V": 7.5, "PBE0-D3(BJ)": 7.56, "r²SCAN-D4": 7.61, "B2GP-PLYP-D3(BJ)": 7.55, "CCSD(T)": 7.62}, {"member": "Mn(OH) (X = OH, hydroxo)", "ωB97M-V": 7.36, "PBE0-D3(BJ)": 7.48, "r²SCAN-D4": 7.56, "B2GP-PLYP-D3(BJ)": 7.45, "CCSD(T)": 7.53}, {"member": "Mn(O2CH) (X = O2CH, formato)", "ωB97M-V": 7.21, "PBE0-D3(BJ)": 7.34, "r²SCAN-D4": 7.43, "B2GP-PLYP-D3(BJ)": 7.3, "CCSD(T)": 7.31}, {"member": "Mn(OAc) (X = OAc, acetato)", "ωB97M-V": 6.94, "PBE0-D3(BJ)": 7.05, "r²SCAN-D4": 7.12, "B2GP-PLYP-D3(BJ)": 7.03, "CCSD(T)": 7.06}, {"member": "Mn(iPr-amd) (X = iPr-amd, N,N'-diisopropylacetamidinato)", "ωB97M-V": 5.72, "PBE0-D3(BJ)": 5.79, "r²SCAN-D4": 5.85, "B2GP-PLYP-D3(BJ)": 5.78}], "agreement": {"margin": 0.05, "all methods": {"on_each_member's_sign": {"agree": 14, "disagree": 0}, "on_each_pair's_order": {"agree": 83, "disagree": 2, "too_close_to_tell": 6}}, "PBE0-D3(BJ) against ωB97M-V": {"on_each_member's_sign": {"agree": 14, "disagree": 0}, "on_each_pair's_order": {"agree": 85, "disagree": 0, "too_close_to_tell": 6}, "mean_difference": 0.0893, "mean_absolute_difference_as_percent_of_the_mean_size": 1.3, "mean_absolute_difference_in_changes_between_members_as_percent_of_their_mean_size": 6.1}, "r²SCAN-D4 against ωB97M-V": {"on_each_member's_sign": {"agree": 14, "disagree": 0}, "on_each_pair's_order": {"agree": 83, "disagree": 2, "too_close_to_tell": 6}, "mean_difference": 0.166, "mean_absolute_difference_as_percent_of_the_mean_size": 2.4, "mean_absolute_difference_in_changes_between_members_as_percent_of_their_mean_size": 11.0}, "B2GP-PLYP-D3(BJ) against ωB97M-V": {"on_each_member's_sign": {"agree": 14, "disagree": 0}, "on_each_pair's_order": {"agree": 85, "disagree": 0, "too_close_to_tell": 6}, "mean_difference": 0.0836, "mean_absolute_difference_as_percent_of_the_mean_size": 1.2, "mean_absolute_difference_in_changes_between_members_as_percent_of_their_mean_size": 6.7}, "CCSD(T) against ωB97M-V": {"on_each_member's_sign": {"agree": 13, "disagree": 0}, "on_each_pair's_order": {"agree": 72, "disagree": 1, "too_close_to_tell": 5}, "mean_difference": 0.143, "mean_absolute_difference_as_percent_of_the_mean_size": 2.0, "mean_absolute_difference_in_changes_between_members_as_percent_of_their_mean_size": 9.5}}}, {"quantity": "the adiabatic electron affinity, in eV", "methods_and_checks": ["Single points in PySCF, in a triple-zeta basis with diffuse functions (quadruple zeta for CCSD(T)), on ωB97X-D3(BJ) structures, with a shared spin–orbit shift and, unless the value is vertical, zero-point energy. A member may never have been made. Each ion has the lowest form that any start reached. Other isomers weren't searched for, and may lie lower. The check that follows covers only the members that are marked as within it. On 36 measured adiabatic electron affinities of transition metals' compounds (mostly oxides and carbonyls, with only two halides), ωB97M-V is off by a mean of 0.20 eV (9.8%), which passes the limit of 12% that was set beforehand, as do its trends."], "members": [{"member": "MnCp (X = Cp)", "ωB97M-V": 0.77, "PBE0-D3(BJ)": 0.52, "r²SCAN-D4": 0.31, "B2GP-PLYP-D3(BJ)": 0.76, "CCSD(T)": 0.63}, {"member": "Mn(MeCp) (X = MeCp, methylcyclopentadienyl)", "ωB97M-V": 0.76, "PBE0-D3(BJ)": 0.52, "r²SCAN-D4": 0.3, "B2GP-PLYP-D3(BJ)": 0.76, "CCSD(T)": 0.62}, {"member": "Mn(EtCp) (X = EtCp, ethylcyclopentadienyl)", "ωB97M-V": 0.78, "PBE0-D3(BJ)": 0.55, "r²SCAN-D4": 0.33, "B2GP-PLYP-D3(BJ)": 0.79, "CCSD(T)": 0.65}, {"member": "Mn(allyl) (X = allyl, allyl)", "ωB97M-V": 0.84, "PBE0-D3(BJ)": 0.57, "r²SCAN-D4": 0.4, "B2GP-PLYP-D3(BJ)": 0.79, "CCSD(T)": 0.73}, {"member": "MnH (X = H)", "note": "It's within the check. The methods disagree on the spin of MnH: the quintet is lower in ωB97M-V, by up to 0.09 eV. The relaxed MnH is taken as the septet in every method.", "ωB97M-V": 0.93, "PBE0-D3(BJ)": 0.69, "r²SCAN-D4": 0.72, "B2GP-PLYP-D3(BJ)": 0.7, "CCSD(T)": 0.81}, {"member": "MnMe (X = Me)", "note": "The methods disagree on the spin of MnMe: the quintet is lower in ωB97M-V, by up to 0.18 eV. The relaxed MnMe is taken as the septet in every method.", "ωB97M-V": 0.99, "PBE0-D3(BJ)": 0.74, "r²SCAN-D4": 0.75, "B2GP-PLYP-D3(BJ)": 0.8, "CCSD(T)": 0.89}, {"member": "MnF (X = F)", "ωB97M-V": 1.33, "PBE0-D3(BJ)": 1.03, "r²SCAN-D4": 0.94, "B2GP-PLYP-D3(BJ)": 1.17, "CCSD(T)": 1.22}, {"member": "MnCl (X = Cl)", "ωB97M-V": 1.54, "PBE0-D3(BJ)": 1.21, "r²SCAN-D4": 1.11, "B2GP-PLYP-D3(BJ)": 1.36, "CCSD(T)": 1.41}, {"member": "MnBr (X = Br)", "ωB97M-V": 1.62, "PBE0-D3(BJ)": 1.28, "r²SCAN-D4": 1.17, "B2GP-PLYP-D3(BJ)": 1.44, "CCSD(T)": 1.49}, {"member": "MnI (X = I)", "ωB97M-V": 1.73, "PBE0-D3(BJ)": 1.37, "r²SCAN-D4": 1.24, "B2GP-PLYP-D3(BJ)": 1.55, "CCSD(T)": 1.6}, {"member": "Mn(OH) (X = OH, hydroxo)", "ωB97M-V": 1.11, "PBE0-D3(BJ)": 0.82, "r²SCAN-D4": 0.74, "B2GP-PLYP-D3(BJ)": 0.94, "CCSD(T)": 1.0}, {"member": "Mn(O2CH) (X = O2CH, formato)", "ωB97M-V": 1.03, "PBE0-D3(BJ)": 0.76, "r²SCAN-D4": 0.65, "B2GP-PLYP-D3(BJ)": 0.92, "CCSD(T)": 0.89}, {"member": "Mn(OAc) (X = OAc, acetato)", "ωB97M-V": 0.9, "PBE0-D3(BJ)": 0.64, "r²SCAN-D4": 0.52, "B2GP-PLYP-D3(BJ)": 0.8, "CCSD(T)": 0.78}, {"member": "Mn(iPr-amd) (X = iPr-amd, N,N'-diisopropylacetamidinato)", "ωB97M-V": 0.48, "PBE0-D3(BJ)": 0.22, "r²SCAN-D4": 0.23, "B2GP-PLYP-D3(BJ)": 0.28}], "agreement": {"margin": 0.05, "all methods": {"on_each_member's_sign": {"agree": 14, "disagree": 0}, "on_each_pair's_order": {"agree": 65, "disagree": 7, "too_close_to_tell": 19}}, "PBE0-D3(BJ) against ωB97M-V": {"on_each_member's_sign": {"agree": 14, "disagree": 0}, "on_each_pair's_order": {"agree": 82, "disagree": 0, "too_close_to_tell": 9}, "mean_difference": -0.278, "mean_absolute_difference_as_percent_of_the_mean_size": 26.3, "mean_absolute_difference_in_changes_between_members_as_percent_of_their_mean_size": 10.9}, "r²SCAN-D4 against ωB97M-V": {"on_each_member's_sign": {"agree": 14, "disagree": 0}, "on_each_pair's_order": {"agree": 82, "disagree": 1, "too_close_to_tell": 8}, "mean_difference": -0.386, "mean_absolute_difference_as_percent_of_the_mean_size": 36.5, "mean_absolute_difference_in_changes_between_members_as_percent_of_their_mean_size": 23.7}, "B2GP-PLYP-D3(BJ) against ωB97M-V": {"on_each_member's_sign": {"agree": 14, "disagree": 0}, "on_each_pair's_order": {"agree": 69, "disagree": 4, "too_close_to_tell": 18}, "mean_difference": -0.125, "mean_absolute_difference_as_percent_of_the_mean_size": 12.0, "mean_absolute_difference_in_changes_between_members_as_percent_of_their_mean_size": 22.1}, "CCSD(T) against ωB97M-V": {"on_each_member's_sign": {"agree": 13, "disagree": 0}, "on_each_pair's_order": {"agree": 72, "disagree": 0, "too_close_to_tell": 6}, "mean_difference": -0.124, "mean_absolute_difference_as_percent_of_the_mean_size": 11.2, "mean_absolute_difference_in_changes_between_members_as_percent_of_their_mean_size": 4.0}}}, {"quantity": "the peak of the total cross section for ionisation by electrons, in Å²", "methods_and_checks": ["The binary-encounter-Bethe (BEB) model, on PySCF's Hartree–Fock orbitals with its threshold moved to DFT's ionisation energy, or on G₀W₀'s levels from ωB97X-D3(BJ). Both have core potentials beyond Ne. On 1 measured peak cross section of a transition metal's compound, BEB on Hartree–Fock's levels is off by 0.30 Å² (2.0%), but that is too few to judge."], "members": [{"member": "MnCp (X = Cp)", "BEB on Hartree–Fock's levels": 14.4, "BEB on G₀W₀'s levels": 15.9}, {"member": "Mn(MeCp) (X = MeCp, methylcyclopentadienyl)", "BEB on Hartree–Fock's levels": 17.1, "BEB on G₀W₀'s levels": 18.8}, {"member": "Mn(EtCp) (X = EtCp, ethylcyclopentadienyl)", "BEB on Hartree–Fock's levels": 19.5, "BEB on G₀W₀'s levels": 21.7}, {"member": "Mn(allyl) (X = allyl, allyl)", "BEB on Hartree–Fock's levels": 11.3, "BEB on G₀W₀'s levels": 12.4}, {"member": "MnH (X = H)", "note": "The methods disagree on the spin of MnH: the quintet is lower in ωB97M-V, by up to 0.09 eV. The relaxed MnH is taken as the septet in every method.", "BEB on Hartree–Fock's levels": 4.75, "BEB on G₀W₀'s levels": 4.89}, {"member": "MnMe (X = Me)", "note": "The methods disagree on the spin of MnMe: the quintet is lower in ωB97M-V, by up to 0.18 eV. The relaxed MnMe is taken as the septet in every method.", "BEB on Hartree–Fock's levels": 7.32, "BEB on G₀W₀'s levels": 7.63}, {"member": "MnF (X = F)", "BEB on Hartree–Fock's levels": 4.42, "BEB on G₀W₀'s levels": 5.14}, {"member": "MnCl (X = Cl)", "BEB on Hartree–Fock's levels": 7.12, "BEB on G₀W₀'s levels": 7.56}, {"member": "MnBr (X = Br)", "BEB on Hartree–Fock's levels": 8.17, "BEB on G₀W₀'s levels": 8.58}, {"member": "MnI (X = I)", "BEB on Hartree–Fock's levels": 9.66, "BEB on G₀W₀'s levels": 10.0}, {"member": "Mn(OH) (X = OH, hydroxo)", "BEB on Hartree–Fock's levels": 5.54, "BEB on G₀W₀'s levels": 6.31}, {"member": "Mn(O2CH) (X = O2CH, formato)", "BEB on Hartree–Fock's levels": 7.67, "BEB on G₀W₀'s levels": 8.9}, {"member": "Mn(OAc) (X = OAc, acetato)", "BEB on Hartree–Fock's levels": 10.0, "BEB on G₀W₀'s levels": 11.6}, {"member": "Mn(iPr-amd) (X = iPr-amd, N,N'-diisopropylacetamidinato)", "BEB on Hartree–Fock's levels": 27.4, "BEB on G₀W₀'s levels": 31.2}], "agreement": {"BEB on G₀W₀'s levels against BEB on Hartree–Fock's levels": {"on_each_member's_sign": {"agree": 14, "disagree": 0}, "on_each_pair's_order": {"agree": 89, "disagree": 2}, "mean_difference": 1.16, "mean_absolute_difference_as_percent_of_the_mean_size": 10.5, "mean_absolute_difference_in_changes_between_members_as_percent_of_their_mean_size": 14.9}}}, {"quantity": "the mean static electronic polarisability, in Å³", "methods_and_checks": ["ωB97M-V without its VV10 term, in PySCF, with all electrons in x2c-TZVPPall and diffuse functions. The polarisability is the electronic part alone, from the dipole in small static fields. The check that follows covers only the members that are marked as within it. On 16 measured polarisabilities (of hydrides, halides, three metallocenes and OsO4), ωB97M-V is off by a mean of 0.31 Å³ (3.6%), which passes the limit of 6% that was set beforehand, as do its trends."], "members": [{"member": "MnCp (X = Cp)", "ωB97M-V": 14.3}, {"member": "Mn(MeCp) (X = MeCp, methylcyclopentadienyl)", "ωB97M-V": 16.4}, {"member": "Mn(EtCp) (X = EtCp, ethylcyclopentadienyl)", "ωB97M-V": 18.3}, {"member": "Mn(allyl) (X = allyl, allyl)", "ωB97M-V": 13.0}, {"member": "MnH (X = H)", "note": "The methods disagree on the spin of MnH: the quintet is lower in ωB97M-V, by up to 0.09 eV. The relaxed MnH is taken as the septet in every method.", "ωB97M-V": 8.61}, {"member": "MnMe (X = Me)", "note": "The methods disagree on the spin of MnMe: the quintet is lower in ωB97M-V, by up to 0.18 eV. The relaxed MnMe is taken as the septet in every method.", "ωB97M-V": 10.8}, {"member": "MnF (X = F)", "ωB97M-V": 6.97}, {"member": "MnCl (X = Cl)", "ωB97M-V": 9.06}, {"member": "MnBr (X = Br)", "ωB97M-V": 10.3}, {"member": "MnI (X = I)", "ωB97M-V": 12.5}, {"member": "Mn(OH) (X = OH, hydroxo)", "ωB97M-V": 8.0}, {"member": "Mn(O2CH) (X = O2CH, formato)", "ωB97M-V": 9.41}, {"member": "Mn(OAc) (X = OAc, acetato)", "ωB97M-V": 11.4}, {"member": "Mn(iPr-amd) (X = iPr-amd, N,N'-diisopropylacetamidinato)", "ωB97M-V": 24.9}]}]}